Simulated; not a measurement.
{"formula": "PdGa6Al", "space_group": "C2/m", "property": "optical response and colour of a metal", "method": {"name": "r²SCAN", "program": "dft", "known_error": "In our tests on 21 metals, its reflectance near 633 nm missed the measured one by 4 percentage points in the median, but by 19 to 28 in copper, TiN and AuAl₂, and in an earlier test by 38 in VN."}, "notes": ["The spectrum is that of independent particles, without local fields or spin–orbit coupling. The free electrons' damping isn't calculated, but taken as 0.1 eV. The transitions between bands are smeared by 0.1 eV, and their lifetimes, which would smooth peaks and dips, are left out.", "A reflectance is a flat surface's at normal incidence, and the colour is that of its mirror reflection in daylight. They and ε are means over polarisations. The film is free-standing and has that mean ε, and the sunlight is AM1.5G. The sphere is far smaller than the wavelength, and a value for a range is a mean over photon energy.", "The lowest plasmon is taken as the first energy at which ε₁ rises through zero with an ε₂ under 2, or under 5 if that zero is sharp. The strongest peak of energy loss can lie far higher. Over 8 eV ε₁ often grazes zero, so the plasmon can be many eV wide, and another zero could have counted. Its energy hasn't been tested against measurement."], "values": {"unscreened_plasma_energy_of_free_electrons_eV": 6.13, "least_unscreened_plasma_energy_over_polarisations_eV": 5.14, "polarisation_of_plasmon_and_onset": "in the direction in which the crystal conducts best", "lowest_plasmon_eV": 14.56, "interband_onset_eV": null, "reflectance_percent": {"450 nm": 74, "550 nm": 73, "633 nm": 72, "650 nm": 72}, "permittivity_at_633_nm": {"ε1": -18, "ε2": 38}, "interband_ε2": {"0.5 eV": 113, "0.75 eV": 63, "1 eV": 52, "1.25 eV": 42, "1.5 eV": 41, "2 eV": 36, "3 eV": 14, "5 eV": 5.5}, "plasmonic_quality_−ε1/ε2_at_633_nm": 0.47, "colour_CIELAB": {"L*": 88, "a*": 0, "b*": -1, "C*": 1}, "sunlight_absorbed_by_an_opaque_piece_percent": 27, "daylight_through_a_10_nm_film_percent": 11, "width_of_hyperbolic_range_eV": 0.0, "absorption_of_a_small_sphere_in_water_um2_per_um3": {"400 to 700 nm": 8.1, "700 to 1350 nm": 3.0}, "mean_interband_ε2_from_800_to_2500_nm": 57}, "structure": {"cell": {"a": 4.536, "b": 11.845, "c": 5.236, "beta": 89.35}, "sites": [["Pd", "2a", 0, 0, 0], ["Ga", "4i", 0.5024, 0, 0.7522], ["Ga", "8j", 0.1142, 0.199, 0.2474], ["Al", "2c", 0, 0, 0.5]], "relaxed_in": "r²SCAN", "starting_structure": "a calculated one from the Alexandria database"}, "ground_state": {"method": "r²SCAN", "program": "dft", "energy_above_hull_meV_per_atom": 109, "magnetic_order": "none"}, "notes_on_the_results": {"notes": ["The free electrons' plasma energy is 6.13 eV (7.6 along c, 5.3 along b and 5.1 perpendicular to the bc plane). The plasmon is given for light polarised in the direction in which the crystal conducts best. With the transitions between bands, the lowest plasmon lies at 14.56 eV, where that polarisation's ε₁ rises through zero and ε₂, with the free electrons' part, is 0.32.", "For light polarised in the direction in which the crystal conducts best, the ε₂ of the transitions between bands is already over 1 at 0.3 eV, the lowest energy that is looked at, so no onset is given. A clear window, in which it stays under 1 just above the plasmon, is looked for only where the plasmon lies under 5 eV.", "At 633 nm, by axis, ε is −33 + 37i nearly perpendicular to the ab plane, −11 + 49i at 7° from a and −9.1 + 28i along b. Depending on the polarisation, the reflectance runs from 65 to 80%, a contrast of 14 points by the unrounded values.", "The absorption of a small sphere of it in water has no strong, clear peak between 0.5 and 5 eV, but rises to 73 μm² per μm³ by 5 eV. The sphere's plasmon needs ε₁ near −3.5 and a small ε₂.", "From 1.32 eV to 1.68 eV, ε₁ is negative for one polarisation and positive for another. But to count as hyperbolic it has to be larger in size than ε₂ in both, and no such range is 0.05 eV wide. Within that stretch it comes nearest at 1.48 eV, where ε is −21 + 48i at 15° from c and 2.4 + 47i at 14° from a."]}, "run_times": {"this_property": ["r²SCAN single point with independent-particle optics (8 atoms, 420 k-points, 210-point k-mesh for the optics, 98 bands, k·p interpolation between the k-points): 2.2 min on 4 vCPUs (Intel Xeon)."]}}